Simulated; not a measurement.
{"material": "In₂Se₃-oct on GeS", "family": "stacked monolayers of unlike semiconductors", "design": {"first": "GeS", "second": "In2Se3-oct"}, "what": "The band offsets of one monolayer on another. The barrier for an electron is the second sheet's conduction edge less the first's, and for a hole the first's valence edge less the second's. Where a sheet's two faces are of different elements, the one named last faces the other sheet. A polar sheet's free structure may be given either way up. No sheet's stability was tested. Structures are Cartesian, in Å.", "method": "Each free sheet is relaxed in r²SCAN+rVV10 within its structure type, after a rough relaxation in PBEsol. Its band edges against the vacuum are HSE06's, with r²SCAN's shift by spin–orbit coupling. A slightly strained common cell, relaxed in r²SCAN+rVV10, adds the dipole that joining makes. It stands for a twisted or incommensurate stack, on which the spacing and binding depend. The sheets' mixing of states and screening of each other are left out, as are excitons, and an alloy is one ordered cell. All is in VASP, without spin polarisation.", "check_against_measurements": {"summary": "No barrier for electrons was scored against a measurement in this family. Five between dichalcogenides of Mo, W or Pt were missed by 0.07 eV on average (Baranowski 2017, Li 2021, Catanzaro 2023, Zhao 2024, Zhang 2025). The one that was found for another sheet, from MoS₂ into BN, is converted from two measurements for holes that disagree (Xing 2020, Huberich 2026), and the calculation is 1.3 eV under their mean. The barrier for holes failed its check, mostly through doubtful measurements that it missed by up to 2.8 eV, as from WSe₂ into SnS₂ (Zribi 2019). It was 0.4 to 0.5 eV too small into BN from three dichalcogenides (Ulstrup 2019, Sushko 2020, Magorrian 2022), and 0.4 too large from MoSe₂ into PbI₂ (Xiao 2020). From WS₂ into GaS it is 0.97 eV, against 0.58 for stoichiometric GaS and 0.92 for a sulphur-poor film (Lu 2021). The least change below is a guess from those misses. No binding energy was checked.", "properties": {"barrier for electrons": {"bar": "unchecked", "least_change_taken_as_resolved": "0.6 eV"}}, "failed": {"barrier for holes": "an error in a change of 1.12 eV, against a bar of 0.35 and 1.07 for predicting no change, mostly through three doubtful measurements among nine"}}, "caution": "Some of these results are doubtful; see the notes after them.", "first": {"name": "GeS", "formula": "GeS", "structure_type": "puckered, like black phosphorus", "edges_against_the_facing_vacuum_eV": {"r2SCAN": {"valence": -5.31, "conduction": -3.317}, "HSE06": {"valence": -5.547, "conduction": -3.118}, "HSE06_with_spin_orbit_shift": {"valence": -5.545, "conduction": -3.165}}, "edges_in_this_cell's_zone": ["Γ", "0.68 Å⁻¹ from Γ"], "gap_eV": 2.38, "least_direct_gap_eV": 2.438, "vacuum_rise_from_far_to_facing_side_eV": 0.0, "before_relaxing": {"symbols": ["Ge", "S", "Ge", "S"], "cell": [[3.7125, 0.0, 0.0], [0.0, 4.095, 0.0], [0.0, 0.0, 16.385]], "positions": [[0.0, 0.1638, 9.385], [1.85625, 1.8837, 9.385], [1.85625, 2.2113, 7.0], [0.0, -0.1638, 7.0]]}, "relaxed": {"symbols": ["Ge", "S", "Ge", "S"], "cell": [[3.533215, 0.0, 0.0], [0.0, 4.599905, 0.0], [0.0, 0.0, 16.607049]], "positions": [[3.533215, 0.345989, 9.607049], [1.766607, 1.953964, 9.303468], [1.766607, 2.645942, 7.0], [-0.0, 4.253916, 7.303581]]}}, "second": {"name": "In2Se3-oct", "formula": "In2Se3", "structure_type": "the polar α form, whose octahedral In is nearer the other sheet for oct, and whose tetrahedral In for tet", "edges_against_the_facing_vacuum_eV": {"r2SCAN": {"valence": -6.705, "conduction": -5.499}, "HSE06": {"valence": -6.989, "conduction": -5.432}, "HSE06_with_spin_orbit_shift": {"valence": -6.934, "conduction": -5.43}}, "edges_in_this_cell's_zone": ["Γ", "Γ"], "gap_eV": 1.504, "least_direct_gap_eV": 1.504, "vacuum_rise_from_far_to_facing_side_eV": 1.433, "before_relaxing": {"symbols": ["Se", "In", "Se", "In", "Se"], "cell": [[4.0348, 0.0, 0.0], [-2.0174, 3.494239, 0.0], [0.0, 0.0, 20.217328]], "positions": [[0.0, 0.0, 7.0], [0.0, 2.329493, 8.199109], [0.0, 2.329493, 10.819109], [2.0174, 1.164746, 12.018218], [0.0, 0.0, 13.217328]]}, "relaxed": {"symbols": ["Se", "In", "Se", "In", "Se"], "cell": [[4.032916, 0.0, 0.0], [-2.016458, 3.492607, 0.0], [0.0, 0.0, 20.744168]], "positions": [[0.0, 0.0, 7.0], [-0.0, 2.328405, 8.237844], [-0.0, 2.328405, 10.748834], [2.016458, 1.164202, 12.42927], [0.0, 0.0, 13.744168]]}}, "alignment": "type II, with electrons in In₂Se₃-oct and holes in GeS, 0.36 eV apart", "barriers_from_first_into_second_eV": {"electron": -2.019, "hole": 1.143}, "stack": {"principal_strains": [[0.0033, 0.0022], [-0.0022, -0.0033]], "spacing_A": 3.241, "rigid_binding_meV_per_A2": 16.06, "rise_of_second_sheet_by_the_dipole_eV": 0.246, "before_relaxing": {"symbols": ["Ge", "S", "Ge", "S", "Ge", "S", "Ge", "S", "Ge", "S", "Ge", "S", "Ge", "S", "Ge", "S", "Ge", "S", "Ge", "S", "Ge", "S", "Ge", "S", "Ge", "S", "Ge", "S", "Ge", "S", "Ge", "S", "Ge", "S", "Ge", "S", "Ge", "S", "Ge", "S", "Ge", "S", "Ge", "S", "Ge", "S", "Ge", "S", "Se", "In", "Se", "In", "Se", "Se", "In", "Se", "In", "Se", "Se", "In", "Se", "In", "Se", "Se", "In", "Se", "In", "Se", "Se", "In", "Se", "In", "Se", "Se", "In", "Se", "In", "Se", "Se", "In", "Se", "In", "Se", "Se", "In", "Se", "In", "Se", "Se", "In", "Se", "In", "Se", "Se", "In", "Se", "In", "Se", "Se", "In", "Se", "In", "Se", "Se", "In", "Se", "In", "Se", "Se", "In", "Se", "In", "Se", "Se", "In", "Se", "In", "Se"], "cell": [[10.634927, 0.0, 0.0], [-1e-06, 18.440425, 0.0], [0.0, 0.0, 27.050217]], "positions": [[3.544976, 0.346756, 9.607049], [1.772487, 1.958297, 9.303468], [1.772487, 2.65181, 7.0], [-0.0, 4.26335, 7.303581], [3.544975, 4.956862, 9.607049], [1.772487, 6.568404, 9.303468], [1.772487, 7.261916, 7.0], [-1e-06, 8.873456, 7.303581], [3.544975, 9.566969, 9.607049], [1.772487, 11.17851, 9.303468], [1.772487, 11.872022, 7.0], [-1e-06, 13.483562, 7.303581], [3.544975, 14.177075, 9.607049], [1.772486, 15.788616, 9.303468], [1.772486, 16.482128, 7.0], [-1e-06, 18.093668, 7.303581], [7.089951, 0.346756, 9.607049], [5.317463, 1.958297, 9.303468], [5.317463, 2.65181, 7.0], [3.544975, 4.26335, 7.303581], [7.089951, 4.956862, 9.607049], [5.317463, 6.568404, 9.303468], [5.317463, 7.261916, 7.0], [3.544975, 8.873456, 7.303581], [7.089951, 9.566969, 9.607049], [5.317462, 11.17851, 9.303468], [5.317462, 11.872022, 7.0], [3.544975, 13.483562, 7.303581], [7.089951, 14.177075, 9.607049], [5.317462, 15.788616, 9.303468], [5.317462, 16.482128, 7.0], [3.544975, 18.093668, 7.303581], [-0.0, 0.346756, 9.607049], [8.862439, 1.958297, 9.303468], [8.862439, 2.65181, 7.0], [7.089951, 4.26335, 7.303581], [-0.0, 4.956862, 9.607049], [8.862438, 6.568404, 9.303468], [8.862438, 7.261916, 7.0], [7.089951, 8.873456, 7.303581], [-1e-06, 9.566969, 9.607049], [8.862438, 11.17851, 9.303468], [8.862438, 11.872022, 7.0], [7.089951, 13.483562, 7.303581], [-1e-06, 14.177075, 9.607049], [8.862438, 15.788616, 9.303468], [8.862438, 16.482128, 7.0], [7.08995, 18.093668, 7.303581], [7.906376, 15.976078, 20.050217], [7.146738, 13.780789, 18.812373], [7.146738, 13.780789, 16.301383], [5.627463, 15.537021, 14.620947], [7.906376, 15.976078, 13.306049], [8.666013, 12.024559, 20.050217], [7.906376, 9.82927, 18.812373], [7.906376, 9.82927, 16.301383], [6.387101, 11.585501, 14.620947], [8.666013, 12.024559, 13.306049], [9.425651, 8.073039, 20.050217], [8.666014, 5.87775, 18.812373], [8.666014, 5.87775, 16.301383], [7.146738, 7.633982, 14.620947], [9.425651, 8.073039, 13.306049], [10.185289, 4.12152, 20.050217], [9.425652, 1.926231, 18.812373], [9.425652, 1.926231, 16.301383], [7.906376, 3.682462, 14.620947], [10.185289, 4.12152, 13.306049], [4.108187, 17.293252, 20.050217], [3.34855, 15.097963, 18.812373], [3.34855, 15.097963, 16.301383], [1.829274, 16.854194, 14.620947], [4.108187, 17.293252, 13.306049], [4.867825, 13.341732, 20.050217], [4.108187, 11.146443, 18.812373], [4.108187, 11.146443, 16.301383], [2.588912, 12.902675, 14.620947], [4.867825, 13.341732, 13.306049], [5.627463, 9.390212, 20.050217], [4.867825, 7.194923, 18.812373], [4.867825, 7.194923, 16.301383], [3.34855, 8.951155, 14.620947], [5.627463, 9.390212, 13.306049], [6.387101, 5.438693, 20.050217], [5.627463, 3.243404, 18.812373], [5.627463, 3.243404, 16.301383], [4.108188, 4.999635, 14.620947], [6.387101, 5.438693, 13.306049], [7.146739, 1.487173, 20.050217], [6.3871, 17.732309, 18.812373], [6.3871, 17.732309, 16.301383], [4.867826, 1.048116, 14.620947], [7.146739, 1.487173, 13.306049], [1.069637, 14.658905, 20.050217], [0.309999, 12.463616, 18.812373], [0.309999, 12.463616, 16.301383], [9.425651, 14.219848, 14.620947], [1.069637, 14.658905, 13.306049], [1.829275, 10.707386, 20.050217], [1.069637, 8.512097, 18.812373], [1.069637, 8.512097, 16.301383], [10.185289, 10.268328, 14.620947], [1.829275, 10.707386, 13.306049], [2.588913, 6.755866, 20.050217], [1.829275, 4.560577, 18.812373], [1.829275, 4.560577, 16.301383], [0.31, 6.316809, 14.620947], [2.588913, 6.755866, 13.306049], [3.34855, 2.804346, 20.050217], [2.588913, 0.609057, 18.812373], [2.588913, 0.609057, 16.301383], [1.069638, 2.365289, 14.620947], [3.34855, 2.804346, 13.306049], [0.31, 0.17, 20.050217], [10.185288, 16.415136, 18.812373], [10.185288, 16.415136, 16.301383], [8.666013, 18.171367, 14.620947], [0.31, 0.17, 13.306049]]}, "relaxed": {"symbols": ["Ge", "S", "Ge", "S", "Ge", "S", "Ge", "S", "Ge", "S", "Ge", "S", "Ge", "S", "Ge", "S", "Ge", "S", "Ge", "S", "Ge", "S", "Ge", "S", "Ge", "S", "Ge", "S", "Ge", "S", "Ge", "S", "Ge", "S", "Ge", "S", "Ge", "S", "Ge", "S", "Ge", "S", "Ge", "S", "Ge", "S", "Ge", "S", "Se", "In", "Se", "In", "Se", "Se", "In", "Se", "In", "Se", "Se", "In", "Se", "In", "Se", "Se", "In", "Se", "In", "Se", "Se", "In", "Se", "In", "Se", "Se", "In", "Se", "In", "Se", "Se", "In", "Se", "In", "Se", "Se", "In", "Se", "In", "Se", "Se", "In", "Se", "In", "Se", "Se", "In", "Se", "In", "Se", "Se", "In", "Se", "In", "Se", "Se", "In", "Se", "In", "Se", "Se", "In", "Se", "In", "Se", "Se", "In", "Se", "In", "Se"], "cell": [[10.634927, 0.0, 0.0], [-1e-06, 18.440425, 0.0], [0.0, 0.0, 26.632399]], "positions": [[3.529668, 0.370202, 9.625916], [1.749428, 1.973118, 9.351953], [1.774184, 2.655093, 7.043796], [10.62703, 4.259339, 7.275188], [3.537132, 4.982797, 9.63825], [1.770212, 6.595182, 9.308206], [1.77952, 7.27313, 7.017379], [10.63404, 8.872677, 7.325395], [3.529947, 9.581094, 9.638816], [1.776768, 11.206745, 9.299127], [1.779434, 11.87837, 7.0], [0.003642, 13.485752, 7.297201], [3.522352, 14.188515, 9.626896], [1.757677, 15.808888, 9.342619], [1.776136, 16.479957, 7.030696], [10.632156, 18.090723, 7.244505], [7.095439, 0.346963, 9.633465], [5.319656, 1.965223, 9.353218], [5.314289, 2.65227, 7.044221], [3.543026, 4.265469, 7.337408], [7.102551, 4.936445, 9.611483], [5.326669, 6.571189, 9.352813], [5.316826, 7.262011, 7.047908], [3.549391, 8.87987, 7.331526], [7.110901, 9.569456, 9.625792], [5.321153, 11.175269, 9.360846], [5.319707, 11.878548, 7.053], [3.547483, 13.488327, 7.316974], [7.105005, 14.19342, 9.648637], [5.314677, 15.785783, 9.359127], [5.31773, 16.489112, 7.048762], [3.54217, 18.095755, 7.322519], [10.624679, 0.319574, 9.569205], [8.863603, 1.971031, 9.358491], [8.851467, 2.645021, 7.040385], [7.086492, 4.266935, 7.290779], [0.014403, 4.962286, 9.585765], [8.862852, 6.573452, 9.352772], [8.860752, 7.269002, 7.046844], [7.088668, 8.876347, 7.317505], [0.015683, 9.591093, 9.62492], [8.87308, 11.188641, 9.312484], [8.862701, 11.883518, 7.016514], [7.091936, 13.485394, 7.340368], [10.628016, 14.173152, 9.614605], [8.873256, 15.803566, 9.317715], [8.852594, 16.47974, 7.007993], [7.091018, 18.097399, 7.314486], [7.904503, 15.977128, 19.628046], [7.148627, 13.783282, 18.383178], [7.14451, 13.77761, 15.870502], [5.630539, 15.524126, 14.183631], [7.90406, 15.973504, 12.854589], [8.667115, 12.022941, 19.624551], [7.907266, 9.82919, 18.382787], [7.902907, 9.827287, 15.868389], [6.393409, 11.581834, 14.178678], [8.669163, 12.024282, 12.852389], [9.425844, 8.07154, 19.626382], [8.664188, 5.875591, 18.383351], [8.667295, 5.877997, 15.871794], [7.148579, 7.639552, 14.187418], [9.419786, 8.070489, 12.851281], [10.186547, 4.116908, 19.623424], [9.426715, 1.917735, 18.38579], [9.42596, 1.919898, 15.874337], [7.899817, 3.683494, 14.20407], [10.172365, 4.11171, 12.874854], [4.11158, 17.288609, 19.629967], [3.349134, 15.093699, 18.386416], [3.350722, 15.091465, 15.873035], [1.847352, 16.847733, 14.195405], [4.119612, 17.275615, 12.854737], [4.869968, 13.337002, 19.627197], [4.112034, 11.143346, 18.381395], [4.110259, 11.14203, 15.867589], [2.598891, 12.895262, 14.187971], [4.875636, 13.330154, 12.85042], [5.628302, 9.386006, 19.627608], [4.867223, 7.193509, 18.381303], [4.869194, 7.18777, 15.869645], [3.347055, 8.942852, 14.190893], [5.617171, 9.386239, 12.856908], [6.384207, 5.433036, 19.62534], [5.630057, 3.236059, 18.381369], [5.620806, 3.237556, 15.867318], [4.09822, 4.990219, 14.189271], [6.378536, 5.445193, 12.873349], [7.144018, 1.48451, 19.632399], [6.387445, 17.733436, 18.382002], [6.380852, 17.729197, 15.86829], [4.862511, 1.037687, 14.183023], [7.146702, 1.495335, 12.863062], [1.065857, 14.652981, 19.623452], [0.312363, 12.456192, 18.378563], [0.30825, 12.458235, 15.865033], [9.422641, 14.21526, 14.185619], [1.078805, 14.658731, 12.869838], [1.829902, 10.702243, 19.624071], [1.069812, 8.508144, 18.38026], [1.067552, 8.505578, 15.866377], [10.17913, 10.262011, 14.185226], [1.828171, 10.699411, 12.865393], [2.586557, 6.753981, 19.627878], [1.830874, 4.560662, 18.383275], [1.826629, 4.560682, 15.868536], [0.307527, 6.315352, 14.180139], [2.590406, 6.747413, 12.855781], [3.348762, 2.804805, 19.626815], [2.592555, 0.607312, 18.388481], [2.588739, 0.603017, 15.875574], [1.082773, 2.368965, 14.198801], [3.351286, 2.792891, 12.848899], [0.312022, 0.160592, 19.628864], [10.183409, 16.411634, 18.378006], [10.183577, 16.410709, 15.86419], [8.657111, 18.168208, 14.192695], [0.319643, 0.173768, 12.887121]]}}, "notes_on_the_results": {"warnings": ["Whatever its alignment is said to be, the junction has next to no gap, by HSE06's or r²SCAN's edges or at the k-points of the strained stack. Electrons can then cross between the sheets, which the stack's coarse k-mesh counts badly, so the dipole, the barriers and the type of alignment are unreliable."]}, "run_times": ["r²SCAN+rVV10 relaxation of a free sheet in VASP, on 9×8 k-points (4 atoms): 2,018 s on 16 vCPUs (AMD EPYC).", "r²SCAN and HSE06 bands of a free sheet in VASP, on 14×10 k-points (4 atoms): 404 s on 16 vCPUs (AMD EPYC).", "r²SCAN bands of a free sheet with spin–orbit coupling in VASP, on 42×30 k-points (4 atoms): 2,866 s on 16 vCPUs (AMD EPYC).", "r²SCAN+rVV10 relaxation of a free sheet in VASP, on 8×8 k-points (5 atoms): 721 s on 16 vCPUs (AMD EPYC).", "r²SCAN and HSE06 bands of a free sheet in VASP, on 12×12 k-points (5 atoms): 525 s on 16 vCPUs (Intel Xeon).", "r²SCAN bands of a free sheet with spin–orbit coupling in VASP, on 24×24 k-points (5 atoms): 746 s on 16 vCPUs (AMD EPYC).", "r²SCAN+rVV10 search for the stack's spacing in VASP, on 2×2 k-points (118 atoms): 5,757 s on 60 vCPUs (Intel Xeon).", "r²SCAN+rVV10 relaxation of the stack in VASP, on 2×2 k-points, 2 runs (118 atoms): 3,851 to 7,598 s each on 60 vCPUs (AMD EPYC).", "r²SCAN+rVV10 energy and dipole of the stack in VASP, on 2×2 k-points (118 atoms): 4,035 s on 60 vCPUs (AMD EPYC).", "r²SCAN+rVV10 energy and dipole of the stack's lower sheet in VASP, on 2×2 k-points (48 atoms): 1,661 s on 60 vCPUs (AMD EPYC).", "r²SCAN+rVV10 energy and dipole of the stack's upper sheet in VASP, on 2×2 k-points (70 atoms): 1,350 s on 60 vCPUs (AMD EPYC)."]}